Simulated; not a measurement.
{"formula": "LuCo6Ge6", "space_group": "P6/mmm", "property": "magnetic moments under pressure", "method": {"name": "r²SCAN, from cells of slightly less and more volume with the shape and atoms relaxed, at 0 K", "program": "dft", "known_error": "In our tests of r²SCAN on three strongly magnetic metals, the net moment's fall with pressure was within 12% of the measured one in two of them, but three times too small in YFe₂, and in 29 crystals whose d ln m/d ln V was 1 or more, another meta-GGA found no magnetic order in half, and typically differed by a factor of two in the rest."}, "notes": ["The remaining notes are on the crystal's structure and ground state.", "r²SCAN puts the magnetic metals Cr, Fe and Co too low in energy beside many of their compounds, so one that has been made can seem unstable, most of all where that element is among its competing phases."], "caution": "Some of these results are doubtful; see the notes after them.", "structure": {"cell": {"a": 5.041, "c": 7.748}, "sites": [["Lu", "1a", 0, 0, 0], ["Co", "6i", 0.5, 0, 0.2504], ["Ge", "2c", "1/3", "2/3", 0], ["Ge", "2d", "1/3", "2/3", 0.5], ["Ge", "2e", 0, 0, 0.3438]], "relaxed_in": "r²SCAN", "starting_structure": "a calculated one from the Materials Project"}, "values": {"log_moment_slope_with_log_volume": null, "hydrostatic_bulk_modulus_GPa": 144}, "ground_state": {"method": "r²SCAN", "program": "dft", "energy_above_hull_meV_per_atom": 54, "magnetic_order": "antiferromagnetic"}, "notes_on_the_results": {"notes": ["With 2% less and more volume (steps of 0.02 in ln V), and the shape and atoms relaxed, in the same magnetic order, the pressure changes by +2.94 and −2.83 GPa, which is a bulk modulus of 144 GPa. Each 1% of volume changes a by 0.38% and c by 0.24%.", "The integral of the spin density's size, which is 0.32 μB per atom, changes by −32.29% when squeezed and by +18.40% when stretched. Those make no single slope, as where the spin state changes. The squeezed side alone gives a d ln m/d ln V of 16.14 and the stretched side 9.20, and neither counts as a result.", "Its elastic constants didn't settle whether the structure is mechanically stable, and these results are for it with its symmetry kept.", "The remaining notes are on the crystal's structure and ground state.", "DFT often gives a metal weak moments that the real one lacks, so this one's may not be real."]}, "run_times": {"this_property": ["r²SCAN relaxation in a fixed cell, 10 runs (13 atoms, 600 k-points, spin-polarised): from 82 s to 2.4 min (both of those: 3 steps) on 16 vCPUs (AMD EPYC), summing to 19 min."]}}